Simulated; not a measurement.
{"series": "AlH(CH3)2I* + Cu* → AlH(CH3)I* + Cu(CH3)*, on the clean faces of conductors", "what_changes": "the face", "about": "These values are gathered from the members' own records, and the series may have further members that aren't given here. A pair of members is compared in the methods that have both. The methods disagree on it if two put it in opposite orders, each by more than any stated margin, and it's otherwise too close to tell if one is within that margin. Signs are counted likewise. A percentage is null where the mean size is within the margin. Agreement between methods doesn't show that they're right.", "quantities": [{"quantity": "the reaction's energy, in eV", "methods_and_checks": ["Plane-wave PAW DFT. rev-vdW-DF2 made the structures and vibrations, from starts that learned potentials proposed, and r²SCAN+rVV10, optB88-vdW and RPBE are single points on those structures. optB88-vdW is close kin to rev-vdW-DF2, so their agreement shows little, and RPBE has no dispersion, so it binds large fragments too weakly. A star marks what is adsorbed. Each fragment is alone in its cell on a clean face, where a film that grows is crowded and rough. Energies are electronic, with no zero-point energy unless they say so. Against 9 binding energies of H, O and small molecules on Ru, Rh and Ir, derived from measurements, the mean absolute error was 0.33 eV (29% of the mean size) in rev-vdW-DF2, 0.49 (43%) in r²SCAN+rVV10, 0.33 (29%) in optB88-vdW and 0.29 (25%) in RPBE. In rev-vdW-DF2, all of them were too strong. RPBE's error is mostly that of NH₃ and two alkanes, which it binds too weakly or not at all. In rev-vdW-DF2, 7 differences between them of over 0.2 eV (0.61 on average) were 25% off, and 100% had the right sign. So rev-vdW-DF2 missed our pass mark (0.2 eV and 25%, with differences under 50% off and 85% right in sign). Trends between faces are barely tested. No measured case had a halogen, a precursor or a large ligand, or was on Mo or a compound. In all 26 whole reactions that were checked against tabulated enthalpies (of metal halides, carbonyls and RuO₄), all four methods put the way from the gaseous precursor to the film too far uphill, by a mean 1.6 to 1.9 eV a molecule (47% to 57% of the mean size). Their spread doesn't show this error, and how it's shared among the steps is unknown."], "members": [{"member": "η₂-CuAl(001)", "rev-vdW-DF2": -0.55, "r²SCAN+rVV10": -0.77, "optB88-vdW": -0.42, "RPBE": -0.41}, {"member": "θ-CuAl₂(001)", "note": "Cu* moves distant atoms of the slab by up to 0.63 Å, so its energy may include a change of the face itself.", "rev-vdW-DF2": -0.04, "r²SCAN+rVV10": -0.01, "optB88-vdW": 0.09, "RPBE": -0.12}, {"member": "θ-CuAl₂(101)", "note": "AlH(CH3)2I* is 0.22 eV higher in rev-vdW-DF2 in the lowest pose found with no bond past the usual limit.", "rev-vdW-DF2": 0.27, "r²SCAN+rVV10": 0.27, "optB88-vdW": 0.31, "RPBE": 0.36}]}, {"quantity": "the barrier, as the rise from the reactants to the highest of them, the top and the products, in eV"}]}